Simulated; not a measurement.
{"formula": "La3In5", "space_group": "Cmcm", "property": "orbital make-up of the electronic states", "method": {"name": "r²SCAN, with Löwdin's projections of the states", "program": "our DFT code", "known_error": "In our tests on 61 crystals, our DFT code and VASP agreed within 0.05 eV on a centre and 1 point on a share nine times in ten, but another choice of orbitals often changes a share by 10 to 60% of itself, and typically moves a centre by 0.1 eV, or by 0.3 for an early metal's d and 0.7 for a metal's p."}, "notes": ["Our DFT code projects the states on free atoms' orbitals, made orthogonal by Löwdin's method, and our own script averages over energy, so counts and shares are approximate.", "A shell's centre is the mean energy of the middle 80% of its filled states, over all its element's atoms, and its marks are the means around their 10% and 90% points. Its count includes its share of the bonds, so a formally empty shell has one too.", "Energies are from the Fermi level, and states are counted down to −12 eV, or −17 for La 5d, In 5s and In 5p. A shell may have gaps between its marks, so its centre is a mean and needn't be a level. Weight in a distant band can pull a mark far out, and the centre too.", "Densities of states are of both spins, and are converged to about 5%, except beside narrow peaks and in dips. Those at the Fermi level are averaged over about 0.1 eV, so beside a steep edge they take in its tail.", "The rest of the states lies in shells that aren't named, such as most elements' outer s, or in no orbital, as between the atoms. Most metals' empty p shells aren't projected on, so their neighbours' counts and shares take in part of that weight.", "The d shell of La is wide enough to take in part of the neighbours' states, so its weight in the filled states and at the Fermi level can be too high.", "The f shell of La is empty in the free atom, so its count is mixed in from other states, and its weight in the filled states and at the Fermi level depends much on the projection.", "These states are calculated without spin–orbit coupling, which would split In 5p."], "structure": {"cell": {"a": 10.422, "b": 8.487, "c": 10.71}, "sites": [["La", "4c", 0, 0.1369, 0.25], ["La", "8e", 0.2968, 0, 0], ["In", "4c", 0, 0.5195, 0.25], ["In", "8f", 0, 0.1919, 0.5538], ["In", "8g", 0.2069, 0.7896, 0.25]], "relaxed_in": "r²SCAN", "starting_structure": "a calculated one from the Open Quantum Materials Database"}, "values": {"filled_shells": {"La 5d": {"electrons_per_atom": 2.2, "centre_eV": -1.59, "lower_mark_eV": -5.1, "upper_mark_eV": -0.2}, "La 4f": {"electrons_per_atom": 0.1, "centre_eV": -1.04, "lower_mark_eV": -3.7, "upper_mark_eV": -0.1}, "In 5s": {"electrons_per_atom": 1.1, "centre_eV": -5.14, "lower_mark_eV": -7.6, "upper_mark_eV": -2.6}, "In 5p": {"electrons_per_atom": 2.0, "centre_eV": -1.88, "lower_mark_eV": -5.7, "upper_mark_eV": -0.4}}, "states_at_the_fermi_level_per_eV_per_atom": 0.63, "mean_states_per_eV_per_atom_in_ranges_from_the_fermi_level": {"−1.5 to 0 eV": 0.86, "−0.3 to 0 eV": 0.8, "0 to 0.3 eV": 0.59, "0 to 1.5 eV": 0.6}, "shares_at_the_fermi_level_percent": {"La 5d": 54, "In 5p": 35, "La 4f": 5, "In 5s": 3, "the rest": 3}, "states_at_the_fermi_level_per_eV_per_atom_of_its_element": {"La 5d": 0.9, "La 4f": 0.081, "In 5s": 0.03, "In 5p": 0.35}}, "ground_state": {"method": "r²SCAN", "program": "our DFT code", "energy_above_hull_meV_per_atom": 0, "magnetic_order": "none"}, "notes_on_the_results": {"notes": ["Within 1.5 eV of the Fermi level the density of states, per eV and atom and averaged over about 0.1 eV, is highest (1.37) at the upper end of that range. Within 1.5 eV of the Fermi level it is lowest (0.29) at +1.00 eV."]}, "run_times": {"this_property": ["Our DFT code, r²SCAN single point with density of states (16 atoms, 144 k-points, 600-point k-mesh for the density of states): 59 s on 16 vCPUs (AMD EPYC)."]}}